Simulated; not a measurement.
{"formula": "KCeSiSe4", "space_group": "P2_1", "property": "electric field gradients and quadrupole couplings", "method": {"name": "r²SCAN+rVV10", "program": "dft", "known_error": "In our tests on 74 crystals, none a known magnet or with a U, 83 quadrupole couplings lay typically 10% from the measured ones, but small ones can be far off, and in four salts with nearly degenerate d orbitals Fe's Mössbauer splittings were mostly 1.6 to 3 times too large."}, "notes": ["The gradients are for atoms at rest. Vzz is the tensor's principal value of largest size. A coupling is the size of eQVzz/h, for the isotope's tabulated quadrupole moment Q (Stone, IAEA, INDC(NDS)-0833, 2021). A site's number counts its element's sites in the structure's order.", "Spin–orbit coupling is left out, which can move the gradients at and beside Ce. In our tests it moved some heavy elements' by next to nothing, and Bi's in Bi₂Se₃ by over half.", "The gradients are those of the magnetic state, whose order, uneven filling of the orbitals or slight distortion can give a site a gradient or an asymmetry that the structure's symmetry forbids. Where it makes a site's atoms differ, the largest is given. An NQR line leaves out the hyperfine field of that order, which would split it.", "The remaining notes are on the crystal's structure and ground state.", "r²SCAN leaves the 4f electron of trivalent Ce at the Fermi level, which can make an insulator a metal. A partly filled 4f shell has several states in r²SCAN, and a calculation can end in one that is up to 0.1 eV per atom above the lowest.", "r²SCAN+rVV10 can choose the wrong magnetic order, or give one to a crystal that really has none."], "caution": "Some of these results are doubtful; see the notes after them.", "structure": {"cell": {"a": 6.785, "b": 6.959, "c": 8.877, "beta": 107.9}, "sites": [["K", "2a", 0.2357, 0, 0.435], ["Ce", "2a", 0.2668, 0.9863, 0.9449], ["Si", "2a", 0.2868, 0.5202, 0.1862], ["Se", "2a", 0.092, 0.5207, 0.35], ["Se", "2a", 0.092, 0.561, 0.9288], ["Se", "2a", 0.4745, 0.2602, 0.7635], ["Se", "2a", 0.4857, 0.2512, 0.2222]], "relaxed_in": "r²SCAN+rVV10", "starting_structure": "a calculated one from the Open Quantum Materials Database"}, "values": {"sites": {"K": {"Vzz_1e21_V_per_m2": 0.85, "asymmetry": 0.37, "Vzz_axis": "at 49° to its shortest bond (to Se)", "isotope": "39K", "quadrupole_coupling_size_MHz": 1.24, "highest_NQR_line_MHz": 0.634}, "Ce": {"Vzz_1e21_V_per_m2": null}, "Si": {"Vzz_1e21_V_per_m2": -0.82, "asymmetry": 0.56}, "Se1": {"Vzz_1e21_V_per_m2": 26.4, "asymmetry": 0.14}, "Se2": {"Vzz_1e21_V_per_m2": 22.5, "asymmetry": 0.17}, "Se3": {"Vzz_1e21_V_per_m2": 22.6, "asymmetry": 0.1}, "Se4": {"Vzz_1e21_V_per_m2": 23.0, "asymmetry": 0.05}}}, "ground_state": {"method": "r²SCAN+rVV10", "program": "dft", "energy_above_hull_meV_per_atom": 0, "magnetic_order": "ferromagnetic", "kind_of_order_is_decided_in_this_method": false}, "notes_on_the_results": {"notes": ["In 10²¹ V/m², Vzz comes out as −5.62 (asymmetry 0.92) at Ce. That isn't given as a value, since the f shell may be partly filled, and this calculation can't be relied on for which of its orbitals are filled.", "Where the asymmetry is near 1, Vzz's sign and axis say little.", "The remaining notes are on the crystal's structure and ground state.", "The magnetic order is undecided, since the lowest states are too close to rank with confidence.", "Beside the open 4f shell of trivalent Ce, the gap in r²SCAN+rVV10 usually opens at the 4f levels, and one of this size was typically a third of HSE06's in our tests."]}, "run_times": {"this_property": ["r²SCAN+rVV10 single point with electric field gradients (14 atoms, 96 k-points, spin-polarised): 8.6 min on 16 vCPUs (Intel Xeon)."]}}